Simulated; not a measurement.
{"formula": "Ba3Al2P4", "space_group": "Pnma", "property": "refractive index and optical absorption", "method": {"name": "r²SCAN+rVV10 by independent particles, moved to HSE06's gap, without excitons, local fields, phonons or spin–orbit coupling", "program": "dft", "known_error": "In our tests on 54 crystals with direct gaps over 1.2 eV, it missed the refractive index measured below the gap by 3% on average, while Abbe numbers were about a quarter too high, and absorption near the edge was often only half the measured."}, "notes": ["The onsets share the error of HSE06's gap. In our tests on 150 semiconductors to which it gave 1 to 4 eV, HSE06 missed the measured gap by 0.3 eV on average, and was up to about 1 eV too narrow in ionic ones.", "The remaining notes are on the crystal's structure and ground state.", "The gap in r²SCAN+rVV10 is typically 20 to 30% too narrow, by our tests."], "caution": "Some of these results are doubtful; see the notes after them.", "values": {"refractive_index_at_long_wavelengths": 2.8, "electronic_permittivity": 7.82, "refractive_index_at_589_nm": 3.24, "refractive_index_at_589_nm_by_polarisation": {"along a": 3.3, "along b": 3.26, "along c": 3.17}, "birefringence_at_long_wavelengths": 0.08, "birefringence_at_589_nm": 0.133, "abbe_number": null, "onset_of_direct_absorption_at_1_per_μm_eV": 2.14, "onset_above_band_gap_eV": 0.15, "onset_of_direct_absorption_at_10_per_μm_eV": 2.67, "direct_absorption_at_589_nm_per_μm": 0.43, "efficiency_of_an_ideal_solar_cell_0.5_μm_thick_by_direct_absorption_percent": 17.8}, "structure": {"cell": {"a": 7.264, "b": 11.532, "c": 11.602}, "sites": [["Ba", "4c", 0.0963, 0.25, 0.2341], ["Ba", "8d", 0.0784, 0.0772, 0.8614], ["Al", "8d", 0.0582, 0.125, 0.536], ["P", "4c", 0.3074, 0.25, 0.4721], ["P", "4c", 0.4096, 0.25, 0.8308], ["P", "8d", 0.1531, 0.5568, 0.6128]], "relaxed_in": "r²SCAN+rVV10", "starting_structure": "a calculated one from the Materials Project"}, "ground_state": {"method": "r²SCAN+rVV10", "program": "dft", "energy_above_hull_meV_per_atom": 0, "magnetic_order": "none"}, "notes_on_the_results": {"notes": ["Every transition is moved up by 0.41 eV, which makes the least direct gap 2.01 eV, as in HSE06. That is also its band gap, to within 0.02 eV.", "The transition across r²SCAN+rVV10's least direct gap, at Γ, is forbidden or nearly so: its Kane energy 2|p|²/m is under 0.01 eV. The first transition at that point whose mean Kane energy is 1 eV or more lies 0.94 eV higher.", "Some polarisation reaches 1 per μm at 2.11 eV, and at 2.21 eV all of them do, a spread of 0.10 eV. By axis, it is first reached at 2.11 eV along a, 2.21 eV along b and 2.21 eV along c.", "Up to 9 eV, the mean ε₂, smoothed, has a peak of 12 at 5.2 eV.", "Light of 589 nm lies above the direct gap, so the index there is the real part of a complex one, which we haven't tested and which can change fast with the wavelength. The mean index rises by 0.5158 from 656 to 486 nm, for an Abbe number of 4.4, which doesn't count, since the crystal absorbs at or near those wavelengths.", "Sunlight (AM1.5G) offers 14.6 mA/cm² above the band gap of 2.00 eV, of which a film 500 nm thick on a mirror, with no reflection at its front, absorbs 11.4. With only the radiative loss of a perfect absorber with that gap, a film's efficiency would be 17.8%.", "The remaining notes are on the crystal's structure and ground state.", "An estimate puts this formula's other structure higher. It rests on a stored DFT result in the DFT code's r²SCAN, shifted by a fit to the scale of the DFT code's r²SCAN+rVV10. Only the shift depends on a structure that a learned potential relaxed."]}, "run_times": {"this_property": ["HSE06 single point with band energies (36 atoms, 8 k-points, bands at 1 k-point): 32 s on 32 vCPUs (AMD EPYC).", "r²SCAN+rVV10 single point with independent-particle optics, 2 runs (36 atoms, 16 k-points): 40 s (1 k-point for the optics, 124 empty bands) and 9.5 min (233 empty bands) on 16 vCPUs (AMD EPYC).", "Together these used 3.0 vCPU-hours."]}}